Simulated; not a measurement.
{"formula": "CaRu2Al2B", "space_group": "P4/mmm", "property": "Mössbauer parameters", "of": {"nucleus": "99Ru"}, "method": {"name": "r²SCAN", "program": "dft", "known_error": "In our tests its isomer shifts missed 11 measured ones by 0.06 mm/s on average, of a range of 1.9."}, "notes": ["The parameters are for atoms at rest. Velocities are for the γ ray of 89.4 keV. The coupling is eQVzz, for the excited level's tabulated quadrupole moment Q of +231 mb (Stone, IAEA, INDC(NDS)-0833, 2021).", "The isomer shift is against Ru metal, from the density at the nucleus by a straight line that is fitted to the measured shifts of 11 sites. Four of those are complex ions, which we calculated in salts of our own choice. We haven't compared this nucleus's calculated couplings with measured ones."], "structure": {"cell": {"a": 4.193, "c": 5.517}, "sites": [["Ca", "1a", 0, 0, 0], ["Ru", "2e", 0, 0.5, 0.5], ["Al", "2h", 0.5, 0.5, 0.2453], ["B", "1b", 0, 0, 0.5]], "relaxed_in": "r²SCAN", "starting_structure": "a calculated one, made by putting other elements into a structure from the Materials Project or the Crystallography Open Database and relaxing it with the learned potential PET-OMat"}, "values": {"sites": {"Ru": {"isomer_shift_mm_per_s": -0.26, "quadrupole_coupling_mm_per_s": 0.69, "Vzz_1e21_V_per_m2": 8.93, "asymmetry": 0.47, "Vzz_axis": "along c"}}}, "ground_state": {"method": "r²SCAN", "program": "dft", "energy_above_hull_meV_per_atom": 38, "magnetic_order": "none"}, "notes_on_the_results": {"notes": ["By Löwdin's projections, Ru's d orbitals hold 7.49 electrons, and dxy + dx²−y² − (dxz + dyz)/2 − dz² is −0.34, with z along the axis of Vzz. These counts move charge from anions to cations, so they compare only between sites with like neighbours, and to about 0.03 electron. A positive imbalance makes Vzz more positive, but uneven p orbitals, which aren't counted, often outweigh it."]}, "run_times": {"this_property": ["r²SCAN single point with electric field gradients (6 atoms, 3,920 k-points): 8 s on 16 vCPUs (AMD EPYC).", "r²SCAN single point with electric field gradients (6 atoms, 1,936 k-points): 11 s on 4 vCPUs (AMD EPYC).", "r²SCAN single point (6 atoms, 864 k-points): 11 s on 4 vCPUs (AMD EPYC).", "Together these used 3.6 vCPU-minutes."]}}